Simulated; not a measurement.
{"formula": "TlZnF6", "space_group": "R-3", "property": "band gap", "method": {"name": "HSE06, without phonons or spin–orbit coupling", "program": "dft", "known_error": "In our tests HSE06 and r²SCAN disagreed on which magnets are half-metals, as on Co₂MnSi and Co₂FeSi, and we have no test of one spin's gap against measurement."}, "notes": ["HSE06 exaggerates a metal's splitting of the spins, and can make a half-metal of one that really has no such gap, or no moments.", "The calculation keeps the crystal's symmetry, so it could miss a gap that needs orbitals or charges to order, or atoms to pair.", "The remaining notes are on the crystal's structure and ground state.", "Without a U, r²SCAN can turn an insulating oxide or halide with moments into a metal.", "r²SCAN can give a metal moments that are too large, or that the real one lacks, and can choose the wrong order."], "caution": "The crystal's structure or ground state is in some doubt; see the notes after the results.", "values": {"band_gap_eV": 0.0, "gap_of_one_spin_eV": 5.23, "sizes_of_the_largest_moments_within_atomic_spheres_μB": {"Zn": 0.22, "F": 0.13}}, "structure": {"cell": {"a": 5.172, "c": 14.249}, "sites": [["Tl", "3a", 0, 0, 0], ["Zn", "3b", 0, 0, 0.5], ["F", "18f", 0.022, 0.3704, 0.2457]], "relaxed_in": "r²SCAN", "starting_structure": "a calculated one from the Alexandria database"}, "ground_state": {"method": "r²SCAN", "program": "dft", "energy_above_hull_meV_per_atom": 79, "band_gap_eV": 0.0, "band_gap_with_spin_orbit_eV": 0.0, "magnetic_order": "ferromagnetic"}, "notes_on_the_results": {"notes": ["It is a half-metal in HSE06: the majority spin has a gap of 5.23 eV, with the Fermi level about 0.8 eV above the gap's lower edge.", "In r²SCAN it is a half-metal too.", "The remaining notes are on the crystal's structure and ground state.", "The Zn ions lie on a symmetry axis and, by a rough count from the net moment, may have their d level partly filled. Uniform strains that split it led to no clearly lower state, but no run started from a Jahn–Teller distortion that alternates from ion to ion. So r²SCAN could have missed a gap that needs such a distortion, or an order of the orbitals or charges."]}, "run_times": {"this_property": ["HSE06 single point with band energies (8 atoms, 196 k-points, bands at 7 k-points, spin-polarised): 69 s on 16 vCPUs (Intel Xeon)."]}}